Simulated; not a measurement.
{"formula": "InCrWO6", "space_group": "P-31c", "property": "magnetic ground state among collinear orders", "method": {"name": "r²SCAN+U (U = 1 eV on Cr and 3 eV on W)", "program": "dft", "known_error": "On oxides and halides with a U in our tests, it told rightly whether a magnet has a net moment or is an antiferromagnet in 158 of 184, missed measured ordered moments by 0.3 μB on average, and gave an order to 10 of 11 that really have none. Its competing phases and elements may have used one too. Put on one zero, their energies agreed within 0.13 meV per atom in nine of ten, but about one magnetic run in fifty ended in another state."}, "notes": ["The moments are spins alone, and a site's is that within a sphere whose radius is about 0.4 of its atom's shortest bond.", "The values with spin–orbit coupling rest on a further run, with no atom moved and the spins started along c. All the others leave it out.", "In our tests on oxides, the gap in r²SCAN with a U missed measured ones by 0.5 eV on average, and was about as often too wide as too narrow."], "caution": "Some of these results are doubtful; see the notes after them.", "values": {"magnetic_order": "antiferromagnetic", "kind_of_order_is_decided_in_this_method": true, "net_moment_μB_per_formula_unit": 0.0, "site_moments_μB": {"Cr": [2.41, -2.41]}, "with_spin_orbit": {"sizes_of_spin_moments_μB": {"Cr": 2.41}}, "without_it_on_the_same_k_points": {"sizes_of_spin_moments_μB": {"Cr": 2.41}}, "list_of_orders": [{"order": "the ground state's order (spins opposed in none of the Cr–Cr pairs at 5.06 Å and all at 5.46 Å)", "energy_meV_per_magnetic_atom": -0.6}, {"order": "spins opposed in none of the Cr–Cr pairs at 5.06 Å and half at 5.46 Å", "energy_meV_per_magnetic_atom": -0.3}, {"order": "parallel spins", "energy_meV_per_magnetic_atom": 0}, {"order": "spins opposed in 2/3 of the Cr–Cr pairs at 5.06 Å and 2/3 at 5.46 Å", "energy_meV_per_magnetic_atom": 1.4}]}, "structure": {"cell": {"a": 5.061, "c": 9.218}, "sites": [["In", "2b", 0, 0, 0], ["Cr", "2c", "1/3", "2/3", 0.25], ["W", "2d", "2/3", "1/3", 0.25], ["O", "12i", 0.0097, 0.358, 0.6356]], "relaxed_in": "r²SCAN+U (U = 1 eV on Cr and 3 eV on W)", "starting_structure": "a calculated one from the Alexandria database"}, "ground_state": {"method": "r²SCAN+U", "program": "dft", "energy_above_hull_meV_per_atom": 10}, "notes_on_the_results": {"notes": ["By their coarse meshes of k-points, the list's energies can be several meV off.", "Spins are parallel out to 5.06 Å, and opposed in all of the Cr–Cr pairs at 5.46 Å and in all at 7.44 Å. The spins form alternating (001) layers, 4.6 Å apart.", "This is the lowest state found from seven collinear starts. The list's distances and energies, per Cr, are from rougher runs with fewer k-points, on the structure relaxed from parallel spins. With the full k-points, and relaxed only where that promised a gain, this state lies 0.6 meV per Cr below parallel spins. Relaxing this order promised next to no gain, so its structure is the one to which the parallel start relaxed. The list leaves out further states, from +1.5 up."]}}